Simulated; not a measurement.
{"material": "amorphous SiO₂/largely crystalline HfO₂ with an oxide layer of 75% Lu and 25% La", "family": "dipole layers between amorphous silica and largely crystalline hafnia", "design": {"dopant": "La", "codopant": "Lu", "share": 75}, "added_cations_1e14_per_cm2": {"La": 1.81, "Lu": 5.44}, "method": "Learned potentials made this structure. NEP89 quenched the two films, and PET-MAD relaxed them, and then, with every mass set to 25 u, melted the middle of the stack at 5000 K, held it at 3200 K for 4.5 ps, cooled it to 1400 K in 9 ps and then to 100 K, and relaxed it. r²SCAN at 500 eV (PAW, Γ point, dipole correction) then relaxed it for up to 12 steps, towards 0.12 eV/Å. Atoms tagged 0 stayed where the potentials put them, and those tagged 2 moved as one body. The undoped stacks' and crystalline oxides' values were calculated beforehand in the DFT code, with the same PAW files. A threshold shift is the vacuum step of a blank, which is the same stack with a layer of HfO₂, less this stack's.", "check_against_measurements": "This method missed its check: for six elements, differences between mean shifts were 0.32 V off, where 0.25 was allowed and predicting no change gives 0.44. That supports a large change's direction, and not its size. The other quantities are unchecked. No measured shift was compared for Lu.", "limits": "There is no silicon channel, gate metal or fixed charge, and the layer was put at the interface by hand. The potentials have no explicit long-range electrostatics. PET-MAD's energies favour large dipoles more than r²SCAN's do, so it probably exaggerates differences between layers. The slab's free faces can set its gap. The melt's height is fixed by an assumed volume for each oxide, which the added thickness mostly repeats.", "note": "This is one small glass. Its step scatters from glass to glass by 0.6 to 1.2 V, depending on the layer, so only the mean of many is a prediction. A state's shares are as the DFT code divides it among the atoms, and another division would give other shares.", "zero_of_the_shifts": "The blank only adds HfO₂ to HfO₂, which should shift nothing, yet its vacuum step lies 0.26 ± 0.05 V from that of the stack with no layer, for an unknown cause. So the zero of these shifts is unsure by about that much, and those from the blank were mostly more negative than the measured ones.", "threshold_shift_of_all_cells_V": {"mean": -0.294, "standard_error": 0.073, "cells": 128, "mean_from_the_stack_with_no_layer": -0.029}, "r2SCAN": {"vacuum_step_hafnia_less_silica_eV": -1.536, "slab_gap_eV": 3.935, "highest_filled_state_shares": {"O": 0.81, "Si": 0.0, "Hf": 0.01, "Lu": 0.18, "La": 0.0}, "lowest_empty_state_shares": {"O": 0.43, "Si": 0.0, "Hf": 0.54, "Lu": 0.02, "La": 0.0}, "threshold_shift_V": -0.081, "largest_force_left_eV_per_angstrom": 0.098, "dopants": {"La": {"effective_coordination_number": 4.26, "oxygen_bond_angstrom": 2.356, "share_of_its_oxygens_on_Si": 0.7, "share_of_its_oxygens_on_Hf": 0.3}, "Lu": {"effective_coordination_number": 5.04, "oxygen_bond_angstrom": 2.183, "share_of_its_oxygens_on_Si": 0.37, "share_of_its_oxygens_on_Hf": 0.56}}, "Si_O_Si_bridges": 40, "oxygens_on_one_Si": 16, "O_O_bonds": 0}, "structure_from_the_learned_potentials": {"cell_angstrom": [10.5, 10.5, 29.0], "elements": "O O O O Si O Si O O O O O Si O O Si Si Si O Si Si O O O Si O Si O O Si O O O Si O O O O O Si Si O O Si O O O O O Si Si O O O O O O Si Si O Si O O O Si Si O O Si O O Si O O Hf Hf O O O O O O O O O Hf Hf O Hf O Hf Hf Hf Hf O O Hf O Hf O O O O O O O O Hf Hf O Hf Hf Hf O O O Hf O O O O O O Hf O Hf O O O O O O Hf Hf O O O Hf O O O O Hf Hf O Lu La Lu O O O O O O O La Lu Lu O O O Lu O Lu", "tags": "10110000110111101011100100001110110111110001000101110100000011100101001011211212112221121211122221221211121222221122222121121111121221211112221211111111111111111111", "positions_angstrom": [[2.453, 7.698, 10.277], [8.443, 6.073, 7.745], [5.82, 4.508, 12.022], [4.313, 1.859, 12.319], [9.724, 2.888, 8.227], [2.887, 0.908, 7.931], [4.263, 3.494, 6.899], [10.034, 6.24, 5.735], [8.378, 3.838, 12.416], [2.139, 9.723, 12.287], [4.219, 4.968, 6.232], [9.27, 6.405, 10.282], [3.468, 1.836, 9.17], [4.142, 5.746, 10.504], [4.006, 7.879, 15.459], [7.697, 0.242, 5.756], [2.861, 2.502, 12.002], [8.454, 5.959, 6.112], [6.759, 2.16, 11.283], [4.53, 6.516, 14.736], [4.362, 5.212, 12.001], [3.634, 6.554, 8.094], [2.22, 6.694, 5.93], [3.152, 4.113, 12.338], [1.938, 1.7, 6.845], [7.77, 4.581, 5.522], [6.352, 8.117, 6.016], [4.83, 7.526, 5.872], [7.541, 4.454, 9.909], [5.41, 1.207, 11.321], [7.435, 0.193, 18.13], [3.028, 2.708, 6.143], [8.91, 8.784, 8.947], [8.782, 5.368, 9.213], [8.655, 2.882, 7.039], [9.388, 1.925, 9.504], [5.511, 10.177, 11.823], [4.192, 6.379, 13.112], [2.458, 2.19, 10.431], [7.136, 3.8, 11.363], [7.491, 9.409, 8.399], [9.236, 10.458, 5.313], [0.541, 7.594, 7.83], [0.229, 7.332, 13.678], [6.641, 9.567, 5.284], [3.904, 3.24, 8.491], [10.012, 4.357, 8.861], [6.854, 9.834, 9.79], [6.643, 8.289, 7.599], [3.79, 7.062, 9.64], [5.96, 8.95, 10.854], [9.062, 7.294, 13.515], [7.672, 0.173, 7.39], [1.689, 2.043, 13.0], [0.144, 10.117, 7.598], [0.609, 8.67, 5.429], [5.844, 3.1, 6.728], [0.024, 8.908, 8.678], [0.727, 7.261, 6.23], [7.322, 1.73, 5.204], [3.174, 5.074, 18.346], [6.166, 6.438, 14.855], [0.545, 9.278, 10.158], [1.306, 0.767, 5.673], [0.179, 10.134, 5.967], [1.604, 8.627, 11.281], [0.671, 2.4, 7.646], [2.025, 4.175, 17.612], [3.73, 6.478, 6.496], [7.495, 7.1, 5.47], [4.77, 1.159, 9.821], [7.357, 3.101, 6.111], [0.612, 8.584, 14.578], [10.141, 0.558, 14.713], [7.415, 7.096, 23.368], [1.065, 3.503, 19.522], [2.985, 6.712, 18.09], [8.563, 1.846, 23.796], [5.555, 7.656, 17.714], [8.889, 3.597, 21.983], [7.253, 1.789, 20.063], [10.386, 8.814, 20.127], [3.313, 5.342, 23.793], [0.916, 3.593, 21.79], [0.876, 8.845, 23.748], [0.97, 0.079, 19.628], [8.63, 1.882, 18.696], [8.564, 8.844, 23.796], [5.905, 3.547, 19.688], [6.164, 3.598, 21.783], [6.152, 7.322, 19.712], [3.237, 1.322, 17.214], [1.284, 7.17, 19.541], [7.416, 3.596, 23.369], [3.319, 8.85, 23.792], [6.123, 8.847, 23.737], [4.755, 8.848, 22.262], [8.215, 2.079, 16.653], [10.007, 8.846, 22.274], [3.318, 1.846, 23.792], [7.689, 3.899, 18.763], [3.635, 3.596, 21.975], [8.28, 8.471, 16.341], [10.421, 6.974, 18.164], [2.754, 10.075, 16.283], [3.639, 7.097, 21.983], [10.242, 1.877, 20.163], [4.754, 1.848, 22.262], [7.418, 0.095, 23.369], [0.874, 1.848, 23.75], [10.006, 1.847, 22.275], [2.168, 3.595, 23.372], [6.052, 0.074, 19.651], [0.547, 5.829, 14.151], [8.888, 7.099, 21.977], [6.118, 5.347, 23.74], [2.168, 7.096, 23.373], [6.165, 7.095, 21.781], [0.917, 7.099, 21.789], [5.383, 5.458, 20.225], [3.638, 0.099, 21.976], [10.149, 3.311, 17.985], [8.496, 5.482, 16.255], [2.173, 0.096, 23.374], [2.147, 9.005, 18.911], [9.176, 5.225, 18.209], [3.821, 5.272, 15.458], [2.117, 1.685, 19.014], [4.822, 1.826, 20.089], [0.871, 5.35, 23.741], [10.247, 5.143, 20.013], [8.561, 5.349, 23.792], [4.752, 5.346, 22.264], [7.096, 6.969, 16.515], [6.122, 1.849, 23.736], [4.856, 8.838, 20.142], [2.369, 5.165, 19.836], [10.131, 1.996, 16.041], [1.692, 1.89, 15.965], [8.891, 0.096, 21.983], [0.917, 0.095, 21.793], [6.166, 0.095, 21.783], [3.719, 8.58, 17.34], [10.002, 5.349, 22.268], [4.743, 10.4, 17.885], [1.709, 10.422, 14.341], [2.093, 4.05, 14.907], [6.392, 0.917, 16.302], [10.159, 3.478, 14.836], [10.112, 0.288, 18.134], [0.641, 7.578, 12.104], [4.616, 2.095, 16.166], [6.839, 7.886, 11.626], [4.861, 8.239, 9.896], [9.1, 10.068, 12.255], [9.712, 1.577, 11.654], [8.927, 8.871, 18.406], [8.687, 9.507, 14.354], [4.518, 4.188, 18.296], [7.76, 6.66, 18.538], [6.945, 10.454, 14.675], [8.876, 8.1, 11.341], [7.407, 8.902, 19.895], [8.961, 5.06, 14.158]]}, "structure_after_r2SCAN": {"cell_angstrom": [10.5, 10.5, 29.0], "elements": "O O O O Si O Si O O O O O Si O O Si Si Si O Si Si O O O Si O Si O O Si O O O Si O O O O O Si Si O O Si O O O O O Si Si O O O O O O Si Si O Si O O O Si Si O O Si O O Si O O Hf Hf O O O O O O O O O Hf Hf O Hf O Hf Hf Hf Hf O O Hf O Hf O O O O O O O O Hf Hf O Hf Hf Hf O O O Hf O O O O O O Hf O Hf O O O O O O Hf Hf O O O Hf O O O O Hf Hf O Lu La Lu O O O O O O O La Lu Lu O O O Lu O Lu", "tags": "10110000110111101011100100001110110111110001000101110100000011100101001011211212112221121211122221221211121222221122222121121111121221211112221211111111111111111111", "positions_angstrom": [[2.461, 7.67, 10.257], [8.443, 6.073, 7.745], [5.783, 4.515, 11.986], [4.29, 1.829, 12.28], [9.724, 2.888, 8.227], [2.887, 0.908, 7.931], [4.263, 3.494, 6.899], [10.034, 6.24, 5.735], [8.337, 3.844, 12.271], [2.208, 9.727, 12.215], [4.219, 4.968, 6.232], [9.229, 6.336, 10.312], [3.474, 1.826, 9.145], [4.147, 5.687, 10.402], [3.711, 8.023, 15.191], [7.697, 0.242, 5.756], [2.852, 2.471, 11.928], [8.454, 5.959, 6.112], [6.7, 2.16, 11.213], [4.335, 6.666, 14.545], [4.312, 5.196, 11.91], [3.634, 6.554, 8.094], [2.22, 6.694, 5.93], [3.123, 4.081, 12.237], [1.938, 1.7, 6.845], [7.77, 4.581, 5.522], [6.352, 8.117, 6.016], [4.83, 7.526, 5.872], [7.469, 4.438, 9.811], [5.389, 1.17, 11.286], [7.318, 0.265, 17.786], [3.028, 2.708, 6.143], [8.911, 8.766, 8.935], [8.758, 5.34, 9.196], [8.655, 2.882, 7.039], [9.374, 1.935, 9.494], [5.478, 10.146, 11.798], [3.989, 6.399, 12.944], [2.442, 2.169, 10.377], [7.064, 3.79, 11.264], [7.491, 9.409, 8.399], [9.236, 10.458, 5.313], [0.541, 7.594, 7.83], [0.217, 7.412, 13.626], [6.641, 9.567, 5.284], [3.904, 3.24, 8.491], [10.012, 4.357, 8.861], [6.851, 9.818, 9.789], [6.643, 8.289, 7.599], [3.795, 7.045, 9.621], [5.952, 8.926, 10.843], [9.056, 7.352, 13.419], [7.672, 0.173, 7.39], [1.678, 2.023, 12.918], [0.144, 10.117, 7.598], [0.609, 8.67, 5.429], [5.844, 3.1, 6.728], [0.024, 8.908, 8.678], [0.727, 7.261, 6.23], [7.322, 1.73, 5.204], [3.004, 5.152, 18.057], [5.966, 6.72, 14.567], [0.572, 9.284, 10.13], [1.306, 0.767, 5.673], [0.179, 10.134, 5.967], [1.634, 8.632, 11.237], [0.671, 2.4, 7.646], [1.81, 4.321, 17.312], [3.73, 6.478, 6.496], [7.495, 7.1, 5.47], [4.756, 1.117, 9.786], [7.357, 3.101, 6.111], [0.547, 8.69, 14.501], [10.086, 0.66, 14.43], [7.229, 7.146, 23.001], [0.905, 3.574, 19.204], [2.858, 6.794, 17.843], [8.377, 1.897, 23.429], [5.413, 7.724, 17.363], [8.703, 3.648, 21.616], [7.076, 1.851, 19.717], [10.213, 8.88, 19.772], [3.127, 5.393, 23.427], [0.729, 3.644, 21.423], [0.69, 8.896, 23.382], [0.81, 0.144, 19.275], [8.469, 1.964, 18.363], [8.378, 8.895, 23.429], [5.735, 3.588, 19.335], [5.978, 3.649, 21.416], [5.982, 7.367, 19.349], [3.179, 1.46, 17.022], [1.109, 7.219, 19.206], [7.229, 3.646, 23.003], [3.133, 8.9, 23.426], [5.936, 8.898, 23.37], [4.569, 8.899, 21.896], [8.101, 2.188, 16.316], [9.82, 8.897, 21.907], [3.132, 1.897, 23.425], [7.519, 3.961, 18.429], [3.448, 3.646, 21.608], [8.135, 8.536, 16.053], [10.274, 7.025, 17.81], [2.614, 10.215, 16.145], [3.453, 7.147, 21.616], [10.049, 1.931, 19.815], [4.568, 1.898, 21.896], [7.232, 0.145, 23.002], [0.688, 1.898, 23.384], [9.82, 1.898, 21.908], [1.982, 3.645, 23.006], [5.917, 0.122, 19.294], [0.556, 5.915, 14.089], [8.701, 7.15, 21.611], [5.932, 5.397, 23.373], [1.982, 7.146, 23.007], [5.979, 7.145, 21.414], [0.731, 7.149, 21.422], [5.193, 5.509, 19.838], [3.452, 0.149, 21.609], [9.992, 3.389, 17.672], [8.328, 5.517, 15.94], [1.987, 0.146, 23.008], [1.989, 9.07, 18.62], [9.022, 5.286, 17.88], [3.778, 5.404, 15.367], [1.949, 1.777, 18.76], [4.642, 1.864, 19.713], [0.684, 5.401, 23.374], [10.071, 5.223, 19.684], [8.374, 5.399, 23.426], [4.566, 5.396, 21.898], [6.968, 7.031, 16.2], [5.936, 1.899, 23.37], [4.673, 8.885, 19.757], [2.207, 5.226, 19.551], [10.053, 2.076, 15.774], [1.593, 1.991, 15.814], [8.705, 0.146, 21.616], [0.731, 0.146, 21.427], [5.98, 0.146, 21.416], [3.566, 8.683, 17.108], [9.816, 5.4, 21.902], [4.662, 10.502, 17.563], [1.679, 10.495, 14.195], [2.089, 4.104, 14.723], [6.285, 1.06, 15.959], [10.15, 3.524, 14.536], [9.976, 0.368, 17.768], [0.643, 7.622, 12.057], [4.464, 2.196, 15.826], [6.846, 7.869, 11.602], [4.867, 8.213, 9.881], [9.069, 10.09, 12.096], [9.686, 1.647, 11.666], [8.763, 8.957, 18.082], [8.642, 9.591, 14.161], [4.265, 4.135, 17.996], [7.609, 6.71, 18.234], [6.928, 10.638, 14.349], [8.871, 8.12, 11.249], [7.23, 8.958, 19.558], [8.968, 5.121, 13.916]]}, "run_times": ["melt and quench of 2 cells with the learned potential PET-MAD, 64 runs (164 atoms): 2,063 to 4,478 s each on 4 vCPUs (AMD EPYC, Intel Xeon).", "r²SCAN relaxation, 128 runs (164 atoms): 134 to 1,118 s each on 16 vCPUs (AMD EPYC, Intel Xeon).", "HSE06 single point, 4 runs (164 atoms): 460 to 933 s each on 16 vCPUs (AMD EPYC, Intel Xeon)."]}